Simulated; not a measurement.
{"formula": "IrSe2F", "space_group": "P3m1", "property": "refractive index and optical absorption", "method": {"name": "r²SCAN+rVV10 by independent particles, moved to HSE06's gap, without excitons, local fields, phonons or spin–orbit coupling", "program": "dft", "known_error": "In our tests on 54 crystals with direct gaps over 1.2 eV, it missed the refractive index measured below the gap by 3% on average, while Abbe numbers were about a quarter too high, and absorption near the edge was often only half the measured."}, "notes": ["Local fields would lower the index and the absorption most for light polarised perpendicular to its layers. In our tests on four layered semiconductors, that index less the one within the layers was 0.2 to 0.6 too high, so a large birefringence may be half the real one, and a small one many times too small or of the wrong sign.", "The onsets share the error of HSE06's gap. We have no test on such crystals, and in our tests on nine compounds of Pd, Pt or Ir without moments, none an oxide, fluoride or chloride, HSE06 missed the measured gap by 0.3 eV on average, either way.", "The remaining notes are on the crystal's structure and ground state.", "In our tests on compounds of Rh, Ir, Pd, Pt or Au with oxygen or a halogen, the gap in r²SCAN+rVV10 was typically 30 to 50% narrower than HSE06's, which may itself be too wide.", "With spin–orbit coupling a gap in r²SCAN+rVV10 is usually too narrow, so it needn't be nearer the real one than the gap without."], "caution": "Some of these results are doubtful; see the notes after them.", "values": {"refractive_index_at_long_wavelengths": 3.03, "electronic_permittivity": 9.15, "refractive_index_at_589_nm": 3.58, "refractive_index_at_589_nm_by_polarisation": {"across c": 3.9, "along c": 2.84}, "birefringence_at_long_wavelengths": 0.678, "birefringence_at_589_nm": 1.059, "abbe_number": null, "onset_of_direct_absorption_at_1_per_μm_eV": 2.46, "onset_above_band_gap_eV": 0.52, "onset_of_direct_absorption_at_10_per_μm_eV": 2.54, "direct_absorption_at_589_nm_per_μm": 0, "efficiency_of_an_ideal_solar_cell_0.5_μm_thick_by_direct_absorption_percent": 10.0}, "structure": {"cell": {"a": 3.787, "c": 6.425}, "sites": [["Ir", "1a", 0, 0, 0], ["Se", "1b", "1/3", "2/3", 0.1526], ["Se", "1c", "2/3", "1/3", 0.791], ["F", "1b", "1/3", "2/3", 0.4328]], "relaxed_in": "r²SCAN+rVV10", "starting_structure": "a calculated one from the Alexandria database"}, "ground_state": {"method": "r²SCAN+rVV10", "program": "dft", "energy_above_hull_meV_per_atom": 139, "magnetic_order": "none"}, "notes_on_the_results": {"notes": ["Every transition is moved up by 0.48 eV, which makes the least direct gap 2.45 eV, as in HSE06. The band gap in HSE06 is 1.93 eV, and without phonons nothing is absorbed between the two.", "The transition across r²SCAN+rVV10's least direct gap, at A, is allowed: its Kane energy 2|p|²/m is 3.19 eV, as a mean over polarisations (4.8 across c and 0.00 along c). That is summed over the 2 transitions within about 0.03 eV of the lowest.", "The polarisations' onsets lie close together: their spread, from where one reaches 1 per μm to where all do, is 0.05 eV.", "Up to 9 eV, the mean ε₂, smoothed by 0.1 eV, has peaks of 15 at 2.9 eV, 12 at 3.7 eV, 13 at 4.2 eV and 6.3 at 7.2 eV.", "The mean index rises by 1.1654 from 656 to 486 nm, for an Abbe number of 2.2, which doesn't count, since the crystal absorbs at or near those wavelengths.", "Sunlight (AM1.5G) offers 16.1 mA/cm² above the band gap of 1.93 eV, of which a film 500 nm thick on a mirror, with no reflection at its front, absorbs 6.7 by direct transitions. With only the radiative loss of a perfect absorber with that gap, a film's efficiency would be 10.0%. With so indirect a gap a real film also absorbs with a phonon's help, as silicon does, and could be far more efficient.", "Spin–orbit coupling, which is left out, narrows the least direct gap by 0.25 eV, and may move the onsets by as much. A solar cell's efficiency could be far from this one."]}, "run_times": {"this_property": ["HSE06 single point with band energies (4 atoms, 240 k-points, bands at 6 k-points): 24 s on 16 vCPUs (AMD EPYC).", "r²SCAN+rVV10 single point with independent-particle optics (4 atoms, 243 k-points, 50 bands, k·p interpolation between the k-points): 24 s on 4 vCPUs (AMD EPYC).", "r²SCAN+rVV10 single point with independent-particle optics (4 atoms, 243 k-points, 1 k-point for the optics, 13 empty bands): 12 s on 4 vCPUs (AMD EPYC).", "Together these used 8.8 vCPU-minutes."]}}